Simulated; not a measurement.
{"formula": "Ba2Sc2O5", "space_group": "Ima2", "property": "spin–orbit splittings at the band edges", "method": {"name": "r²SCAN with spin–orbit coupling", "program": "dft", "known_error": "In our tests on 11 semiconductors with no atom heavier than tellurium, r²SCAN's split-off energies were typically 5% under the measured ones (in Carrier and Wei, arXiv:cond-mat/0403409), while its gaps are usually too narrow, and its spin splittings have had only one test against measurement (Sakano et al., arXiv:1205.3005)."}, "notes": ["The bands, and so the gap, were made self-consistent with spin–orbit coupling, with no atom moved.", "The remaining notes are on the crystal's structure and ground state.", "The gap in r²SCAN is typically 20 to 30% too narrow, by our tests."], "caution": "The crystal's structure or ground state is in some doubt; see the notes after the results.", "structure": {"cell": {"a": 16.311, "b": 6.064, "c": 5.935}, "sites": [["Ba", "8c", 0.109, 0.0136, 0], ["Sc", "4a", 0, 0, 0.497], ["Sc", "4b", 0.25, 0.5676, 0.0267], ["O", "4b", 0.25, 0.6573, 0.3466], ["O", "8c", 0.0076, 0.7469, 0.2489], ["O", "8c", 0.1372, 0.0493, 0.4856]], "relaxed_in": "r²SCAN", "starting_structure": "a calculated one from the Alexandria database"}, "values": {"r²SCAN_gap_without_the_coupling_eV": 3.22, "r²SCAN_gap_with_the_coupling_eV": 3.22, "valence_top_at": "Γ", "conduction_bottom_at": "Γ", "valence_spin_splitting_meV": 0, "valence_spin_splitting_coefficient_α_eV_Å": "under 0.05", "conduction_spin_splitting_meV": 0, "conduction_spin_splitting_coefficient_α_eV_Å": "under 0.05"}, "ground_state": {"method": "r²SCAN", "program": "dft", "energy_above_hull_meV_per_atom": 33, "magnetic_order": "none"}, "notes_on_the_results": {"notes": ["Without the coupling, the valence edge at Γ has three levels within 158 meV. With it, the second pair of levels there lies 122 meV lower than the first, and the third 167 meV lower. The closest fit to one threefold level has a split-off energy of 31 meV. That doesn't count as a value, since unrelated levels can fit so small an energy by chance.", "Without the coupling, the conduction edge isn't a threefold level that lies clear of the other bands, so it gets no split-off energy.", "Spins at the valence edge: the band's two branches lie within 1 meV of each other. Near Γ they have no splitting that is linear in k, or one with a coefficient under 0.05 eV Å. The fit gives about 0.017, which is too small to be resolved here.", "Spins at the conduction edge: the band's two branches lie within 1 meV of each other. Near Γ they have no splitting that is linear in k, or one with a coefficient under 0.05 eV Å. The fit gives about 0.021, which is too small to be resolved here.", "The remaining notes are on the crystal's structure and ground state.", "Another structure of this formula, one from the Materials Project in space group Pbam, lies 15 meV per atom below the crystal."]}, "run_times": {"this_property": ["r²SCAN+SOC single point with band energies (18 atoms, 32 k-points, with a search for the band edges over many further k-points): 71 s on 16 vCPUs (AMD EPYC)."]}}